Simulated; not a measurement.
{"film": "amorphous ZrSiO₄", "guest": "K", "charge": "+1", "method": "Plane-wave PAW DFT in our DFT code, at Γ, in fixed periodic cells with one added atom of the guest. Many starts were proposed by a learned potential, and r²SCAN found every structure here, with a cutoff of 330 eV, coarse grids and a held total spin. Energies are single points at those structures, with a free spin and the program's search for lower electronic states, in r²SCAN, r²SCAN+rVV10 and PBEsol at 570 eV, and in HSE06 and DD-PBE0 at 510 eV. (The cutoffs are smooth, and the program's warnings quote their upper ends, 10% higher.) Another method may prefer another site, spin or path than r²SCAN's. DD-PBE0 is PBE0 with 1/ε∞ of exact exchange, here 0.3. A full shell with a wide gap was tested for a magnetic state only in r²SCAN. There is no spin–orbit coupling, and no thermal or zero-point term. A cell's highest filled and lowest empty Kohn–Sham levels are given where they lie at the guest, shifted for its images, which can put them outside the gap.", "cells": "The film is modelled by 6 periodic cells, with no surface, which were chosen from 8 for a low energy, a wide gap and few dangling bonds. First the learned potential PET-MAD-S 1.6 quenched them from the melt at a median rate of about 70 K/ps, with springs to keep hot anions from pairing. r²SCAN, in an earlier build of our DFT code, then aged each by keeping whichever of over 100 local disturbances lowered it, and r²SCAN+rVV10 relaxed it to zero stress. This record uses 2 of them.", "check_against_measurements": "This film and charge haven't been checked. In the method's main check, which it missed, singly charged ions' barriers in SiO₂ and As₂Se₃ were about a quarter too low. Six looser comparisons were from 56% too low to 31% too high, and four disputed or doubtful measurements were missed by factors of 2 to 9.", "known_errors": "Cells' barriers scatter by a median 21% of their mean. A missed chain leaves a barrier too high, and a missed site too low. Searched twice as hard from another seed, 11 barriers under 2.8 eV moved by a mean of 7% (37% at worst). Higher ones are usually too high: 11 moved by a mean of 12% (39% at worst), mostly downwards. The RPA, at r²SCAN's structures, differed from 113 full shells' barriers by a mean of 4%, and VASP's r²SCAN from 14 barriers by 1%. In cells four times as large, 9 barriers at charge +1 moved by a mean of 1.4%, and 3 other saddles weren't found again. Real films have rarer and deeper traps, and other defects, than a few small cells do.", "film_alone": {"atoms_in_a_cell": {"O": 72, "Si": 18, "Zr": 18}, "density_g_per_cm3": 3.84, "r²SCAN_permittivity_at_Γ_as_a_median_of_three_cells": {"static": 10.43, "optical": 3.29}, "gap_at_Γ_eV": {"r²SCAN": 4.34, "r²SCAN+rVV10": 4.32, "PBEsol": 3.81, "HSE06": 5.51, "DD-PBE0": 6.78}}, "definitions": "A cell's barrier is the highest top on the lowest chain of hops found that takes the guest from its lowest site to a site at least 10 Å away, and counts from the lowest site. The search, in r²SCAN, pulled the guest from the low sites in many directions, ran elastic bands between some of them, converged the saddles that mattered, and relaxed to both sides of each. The other methods were run only at the first site and r²SCAN's one or two highest tops, so they can miss their own highest. It's that atom's own barrier, with no field and no other defect. The charge is the whole cell's, and the barrier has no correction for its images. The film's strain energy is that of its atoms as they stand, with the guest taken away, over the untouched film. Its lasting change compares the last site with the first, each emptied and relaxed. Two of the film's atoms count as bonded up to 0.33 Å over their covalent radii's sum, unless both are Si, Ge, B or P and they share two or more N, O or C neighbours. A bond is listed as broken or made only if their distance also changes by over 0.5 Å, and a metal's contacts with metals, Si or Ge aren't listed.", "this_charge's_mean_energy_over_the_stablest_at_mid-gap_eV": {"r²SCAN": 0.0, "HSE06": 0.0}, "mean_barrier_eV": {"r²SCAN": 3.04, "r²SCAN+rVV10": 3.03, "PBEsol": 2.74, "HSE06": 2.98, "DD-PBE0": 2.97}, "methods_spread_percent_of_r²SCAN's": 10, "methods_agree_on_the_cells'_order": true, "rates": {"about": "log₁₀ of the rate a second of such a move, from each method's mean barrier, with an assumed prefactor of 10¹³ a second, no field, and the film and the charge unchanged. An error of 0.2 eV is 1.5 powers of ten at 400 °C.", "100 °C": {"r²SCAN": -28.1, "r²SCAN+rVV10": -27.9, "PBEsol": -24.0, "HSE06": -27.2, "DD-PBE0": -27.1, "r²SCAN's_slowest_and_fastest_cells": [-28.3, -27.8]}, "400 °C": {"r²SCAN": -9.8, "r²SCAN+rVV10": -9.7, "PBEsol": -7.5, "HSE06": -9.3, "DD-PBE0": -9.2, "r²SCAN's_slowest_and_fastest_cells": [-9.9, -9.6]}}, "by_cell": {"cell 1": {"search": "3 paths that a learned potential proposed, 222 pulls and 6 bands met 35 sites and 8 converged saddles, in 8,217 force calls, of which the last 4,805 gained little or nothing.", "barrier_eV": {"r²SCAN": 3.05, "r²SCAN+rVV10": 3.06, "PBEsol": 2.78, "HSE06": 3.01, "DD-PBE0": 3.0, "RPA on r²SCAN's orbitals, at Γ only, with a screening cutoff of 400 eV": 3.0}, "r²SCAN": {"lowest_site": {"film's_bonds_changed": {"broken": {"Zr–O": 1}, "made": {"Zr–O": 2}}, "neighbours_Å": "O 2.55, O 2.56, O 2.81, O 2.85, O 3.05, O 3.13", "guest's_Bader_charge_e": 0.88, "cell's_moment_μB": 0, "film's_strain_energy_eV": 0.29, "atoms_within_3.6_Å_of_the_guest_xyz": "O -1.81 1.54 0.91; O 0.85 -1.77 -1.63; O 1.66 1.10 -1.98; O 1.91 -0.39 2.08; O -0.04 1.23 2.79; O -2.89 0.18 -1.19; Si 0.72 -0.18 3.17; O -0.35 -1.38 3.03; O 0.45 -3.32 0.34; O -2.10 -2.56 0.63; Si -1.45 1.88 2.44; Si 1.56 -2.96 -0.80"}, "highest_top": {"distance_from_the_lowest_site_Å": 3.6, "film's_bonds_changed_since_then": "none", "neighbours_Å": "O 2.38, O 2.41, O 2.53, O 2.54, O 2.70, O 2.81, Zr 2.99, O 3.23", "guest's_Bader_charge_e": 0.8, "cell's_moment_μB": 0, "film's_strain_energy_eV": 1.3, "atoms_within_3.6_Å_of_the_guest_xyz": "O -0.09 1.15 -2.08; O 0.86 -2.14 0.70; O 0.02 -0.32 2.51; O -2.44 0.66 -0.19; O 2.64 0.54 -0.11; O -0.92 2.64 0.37; Si 1.08 -1.50 2.17; Zr -1.85 1.40 1.89; Zr 2.11 0.70 -2.06; O -2.08 -1.37 -2.05; Si -3.03 -0.16 -1.47; O 1.17 -0.86 -3.06; O 2.57 -0.90 2.07; Zr -1.64 2.53 -1.62; Zr -0.30 -3.56 0.00; Zr -0.85 -0.08 -3.48"}, "hops": [{"top_eV": 3.05, "neighbours_at_the_top_Å": "O 2.38, O 2.41, O 2.53, O 2.54, O 2.70, O 2.81, Zr 2.99, O 3.23", "next_site_eV": 1.07, "neighbours_there_Å": "O 2.46, O 2.49, O 2.58, O 2.64, O 2.78, O 2.80, O 2.81, Zr 3.08, O 3.22", "guest_moves_Å": 5.9, "film's_largest_move_Å": 0.5}, {"top_eV": 2.03, "neighbours_at_the_top_Å": "O 2.37, O 2.41, O 2.43, O 2.58, O 2.75, O 2.90", "next_site_eV": 0.28, "neighbours_there_Å": "O 2.59, O 2.66, O 2.69, O 2.71, O 2.72, O 2.98, O 2.98, O 3.17, O 3.28", "guest_moves_Å": 5.9, "film's_largest_move_Å": 0.3, "lesser_sites_passed": 1}, {"top_eV": 2.41, "neighbours_at_the_top_Å": "O 2.43, O 2.49, O 2.57, O 2.59, O 2.84", "next_site_eV": 0.0, "neighbours_there_Å": "O 2.55, O 2.56, O 2.81, O 2.85, O 3.05, O 3.13", "guest_moves_Å": 5.2, "film's_largest_move_Å": 0.7}], "film's_bonds_changed_at_the_end": "none", "lasting_change_in_the_film_eV": 0.0}}, "cell 2": {"search": "4 paths that a learned potential proposed, 264 pulls and 11 bands met 47 sites and 15 converged saddles, in 8,096 force calls, of which the last 5,017 gained little or nothing.", "barrier_eV": {"r²SCAN": 3.02, "r²SCAN+rVV10": 3.0, "PBEsol": 2.69, "HSE06": 2.95, "DD-PBE0": 2.94}, "r²SCAN": {"lowest_site": {"film's_bonds_changed": "none", "neighbours_Å": "O 2.69, O 2.70, O 2.83, O 3.02, O 3.03, O 3.06", "guest's_Bader_charge_e": 0.9, "cell's_moment_μB": 0, "film's_strain_energy_eV": 0.29, "atoms_within_3.6_Å_of_the_guest_xyz": "O -0.65 2.33 1.17; O -1.42 0.46 -2.25; O 0.97 1.58 -2.14; O 2.16 2.02 0.60; O -2.54 0.21 1.64; O 1.80 -2.44 0.38; Si -0.38 1.48 -2.98; O 1.21 -1.40 2.85; Si 1.15 -2.69 1.86; O -0.34 0.94 3.37; O -0.33 -3.20 1.61"}, "highest_top": {"distance_from_the_lowest_site_Å": 4.7, "film's_bonds_changed_since_then": {"broken": {"Zr–O": 4}, "made": {"Zr–O": 2}}, "neighbours_Å": "O 2.34, O 2.37, O 2.38, O 2.65, O 2.76, O 2.96, O 2.98", "guest's_Bader_charge_e": 0.83, "cell's_moment_μB": 0, "film's_strain_energy_eV": 1.62, "atoms_within_3.6_Å_of_the_guest_xyz": "O 0.88 0.03 -2.16; O 1.44 -0.37 1.84; O -2.00 1.07 0.71; O 1.37 -2.23 -0.38; O -0.84 -1.78 -1.93; Si -0.51 -0.43 -2.78; O -1.66 0.64 -2.37; O -0.29 1.32 2.65; Si 1.34 1.15 2.43; Si -1.82 0.79 2.26; Si 0.18 -2.87 -1.22; O 1.85 2.22 1.35; Zr -3.21 0.89 -0.86; Zr 3.12 -1.42 0.28; O -3.36 -1.07 -0.53; O 3.24 -0.33 -1.48; O -2.27 -0.70 2.68"}, "hops": [{"top_eV": 2.18, "neighbours_at_the_top_Å": "O 2.82, O 2.82, O 2.82, O 2.89, O 3.09, O 3.13, O 3.18", "next_site_eV": 0.62, "neighbours_there_Å": "O 2.68, O 2.75, O 2.78, O 2.81, O 3.01, O 3.23, O 3.23", "guest_moves_Å": 4.7, "film's_largest_move_Å": 1.9, "lesser_sites_passed": 1}, {"top_eV": 0.9, "neighbours_at_the_top_Å": "O 2.69, O 2.81, O 3.03, O 3.03, O 3.25, O 3.26", "next_site_eV": 0.17, "neighbours_there_Å": "O 2.56, O 2.60, O 2.88, O 2.98, O 3.15", "guest_moves_Å": 4.3, "film's_largest_move_Å": 0.7, "lesser_sites_passed": 1}, {"top_eV": 0.75, "neighbours_at_the_top_Å": "O 2.41, O 2.41, O 2.60, O 2.85", "next_site_eV": 0.48, "neighbours_there_Å": "O 2.52, O 2.61, O 2.64, O 2.71, O 2.72, O 2.83", "guest_moves_Å": 3.1, "film's_largest_move_Å": 0.4, "lesser_sites_passed": 1}, {"top_eV": 3.02, "neighbours_at_the_top_Å": "O 2.34, O 2.37, O 2.38, O 2.65, O 2.76, O 2.96, O 2.98", "next_site_eV": 0.41, "neighbours_there_Å": "O 2.66, O 2.71, O 2.75, O 2.75, O 2.98, O 3.05, O 3.20, O 3.21", "guest_moves_Å": 6.1, "film's_largest_move_Å": 0.5}, {"top_eV": 0.61, "neighbours_at_the_top_Å": "O 2.71, O 2.77, O 2.93, O 3.14, O 3.19, O 3.20, O 3.21", "next_site_eV": 0.17, "neighbours_there_Å": "O 2.56, O 2.60, O 2.88, O 2.98, O 3.15", "guest_moves_Å": 4.4, "film's_largest_move_Å": 0.2}], "film's_bonds_changed_at_the_end": {"broken": {"Zr–O": 4}, "made": {"Zr–O": 3}}, "lasting_change_in_the_film_eV": 0.08}}}, "run_times": ["further relaxations at one charge, in r²SCAN at the searches' cutoff, in our DFT code, 2 runs (109 atoms): 1,946 to 1,975 s each on 8 vCPUs (Intel Xeon).", "a stretch of the search for hops, in r²SCAN at the searches' cutoff, in our DFT code, 4 runs (109 atoms): 3,929 to 5,099 s each on 16 vCPUs (AMD EPYC, Intel Xeon 6975P-C).", "searches for saddles and their ends with a learned potential, and not DFT, 4 runs (109 atoms): 529 to 744 s each on one shared H100.", "saddles from proposed paths, in r²SCAN at the searches' cutoff, in our DFT code, 2 runs (109 atoms): 337 to 2,066 s each on 8 vCPUs (AMD EPYC, Intel Xeon).", "single points in r²SCAN, with the search for lower states, in our DFT code, 6 runs (108 to 109 atoms): 185 to 1,046 s each on 8 vCPUs (Intel Xeon).", "single points in r²SCAN, then r²SCAN+rVV10, then PBEsol, with the search for lower states, in our DFT code, 4 runs (109 atoms): 134 to 548 s each on 8 vCPUs (AMD EPYC, Intel Xeon).", "single points in HSE06, then DD-PBE0, with the search for lower states, in our DFT code, 4 runs (109 atoms): 16 to 20 s each on one H100.", "relaxations of the film with the guest taken out, in r²SCAN at the searches' cutoff, in our DFT code, 2 runs (108 atoms): 149 to 380 s each on 4 vCPUs (AMD EPYC, Intel Xeon).", "single point with r²SCAN, then the RPA, in our DFT code, 2 runs (109 atoms): 40 to 43 s each on one H100."]}